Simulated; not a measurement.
{"formula": "Ba3ZnTiWO9", "space_group": "P6_3mc", "property": "band gap", "method": {"name": "HSE06, without phonons or spin–orbit coupling, but for the values that name the coupling", "program": "dft"}, "notes": ["The change that spin–orbit coupling makes to the gap is from HSE06 made self-consistent with it."], "values": {"band_gap_eV": 4.41, "gap_type": "direct", "valence_top_at": "Γ", "conduction_bottom_at": "Γ", "least_direct_gap_eV": 4.41, "band_gap_with_spin_orbit_eV": 4.35, "least_direct_gap_with_spin_orbit_eV": 4.35}, "structure": {"cell": {"a": 5.81, "c": 14.192}, "sites": [["Ba", "2a", 0, 0, 0], ["Ba", "2b", "1/3", "2/3", 0.1476], ["Ba", "2b", "1/3", "2/3", 0.8382], ["Zn", "2a", 0, 0, 0.2413], ["Ti", "2b", "1/3", "2/3", 0.6022], ["W", "2b", "1/3", "2/3", 0.4017], ["O", "6c", 0.1717, 0.8283, 0.662], ["O", "6c", 0.1741, 0.8259, 0.3329], ["O", "6c", 0.4823, 0.5177, 0.4925]], "relaxed_in": "r²SCAN", "starting_structure": "a calculated one from the Materials Project"}, "ground_state": {"method": "r²SCAN", "program": "dft", "energy_above_hull_meV_per_atom": 9, "band_gap_eV": 3.37, "band_gap_with_spin_orbit_eV": 3.28, "magnetic_order": "none"}, "notes_on_the_results": {"on_the_method": {"known_error": "In our tests on 35 oxides of early transition metals to which it gave over 4 eV, HSE06's gap was always wider than the measured one, mostly an edge of absorption, by 1.0 eV on average."}}, "run_times": {"this_property": ["HSE06 single point with band energies (30 atoms, 32 k-points, bands at 2 k-points): 49 s on 16 vCPUs (AMD EPYC).", "HSE06 single point (30 atoms, 18 k-points): 45 s on 16 vCPUs (AMD EPYC).", "HSE06+SOC single point (30 atoms, 18 k-points): 2.0 min on 32 vCPUs (AMD EPYC).", "Together these used 89 vCPU-minutes."]}}